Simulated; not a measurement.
{"formula": "Mg6NiCu5", "space_group": "Immm", "property": "relaxed structure and formation energy", "method": {"name": "r²SCAN", "program": "dft", "known_error": "On alloys and other crystals with few anions or none in our tests, it missed measured formation enthalpies by 0.05 eV per atom and volumes by 1.5% on average. Its competing phases and elements may have used any of our builds. Put on one zero, their energies agreed within 0.13 meV per atom in nine of ten, but about one magnetic run in fifty ended in another state."}, "notes": ["A learned potential took the relaxation's first steps, and DFT finished it. No distortion of lower symmetry was looked for, except any that an order of spins or orbitals brings, so the crystal may be unstable against one.", "The hull is built from a list of measured and predicted phases of these elements, in the same method. Most of those were relaxed by a learned potential and then loosely by DFT, which in a few left the potential's cell as it was.", "In our tests the cohesive energies of 22 transition metals missed by 0.4 eV per atom on average, and a compound carries its elements' errors in proportion.", "The states at the Fermi level are averaged over about 0.1 eV.", "A label such as Mg1 counts that element's sites, in the structure's order.", "The formation energy is relative to hcp Mg, ferromagnetic fcc Ni and fcc Cu.", "Our list of phases has no other structure of this formula, so none was compared."], "structure": {"cell": {"a": 4.38, "b": 6.219, "c": 13.153}, "sites": [["Mg", "4g", 0, 0.2447, 0], ["Mg", "8l", 0, 0.2526, 0.3357], ["Ni", "2b", 0, 0.5, 0.5], ["Cu", "2c", 0.5, 0.5, 0], ["Cu", "4i", 0, 0, 0.1674], ["Cu", "4j", 0.5, 0, 0.3324]], "relaxed_in": "r²SCAN", "before_relaxation": {"source": "a calculated one from the Alexandria database", "space_group": "C2/m", "cell": {"a": 13.85, "b": 6.3, "c": 4.422, "beta": 107.03}, "sites": [["Mg", "4g", 0, 0.2441, 0], ["Mg", "8j", 0.1645, 0.2471, 0.6599], ["Ni", "2c", 0, 0, 0.5], ["Cu", "2d", 0, 0.5, 0.5], ["Cu", "4i", 0.168, 0, 0.1617], ["Cu", "4i", 0.3325, 0, 0.8401]]}}, "values": {"formation_energy_eV_per_atom": -0.062, "energy_above_hull_meV_per_atom": 58, "cohesive_energy_eV_per_atom": 2.93, "band_gap_eV": 0.0, "states_at_fermi_level_per_eV_per_atom": 0.33, "unenhanced_sommerfeld_coefficient_mJ_per_K2_per_mol_of_atoms": 0.77, "density_g_per_cm3": 4.84, "volume_Å3_per_atom": 14.93, "magnetic_order": "none", "dimensions_of_bonding": 3, "is_polar": false, "nearest_neighbours_Å": {"Mg–Ni": 2.65, "Mg–Cu": 2.67}, "neighbours": {"Mg1": "2 Ni at 2.67 Å, 6 Cu (2 at 2.68, 2 at 2.70 and 2 at 2.72 Å) and 6 Mg (1 at 3.04, 4 at 3.08 and 1 at 3.18 Å)", "Mg2": "1 Ni at 2.65 Å, 7 Cu at 2.67 to 2.71 Å and 6 Mg (3 at 3.08 and 3 at 3.14 Å)", "Ni": "8 Mg (4 at 2.65 and 4 at 2.67 Å) and 6 Cu at 3.11 Å", "Cu1": "8 Mg (4 at 2.67 and 4 at 2.70 Å), 4 Cu at 3.11 Å and 2 Ni at 3.11 Å", "Cu2": "8 Mg (6 at 2.68 and 2 at 2.71 Å), 4 Cu (2 at 3.08 and 2 at 3.11 Å) and 2 Ni at 3.11 Å", "Cu3": "8 Mg (2 at 2.69, 4 at 2.70 and 2 at 2.72 Å) and 6 Cu (2 at 3.08 and 4 at 3.11 Å)"}, "lowest_mixture_of_other_formulas": [{"formula": "MgCu2", "space_group": "Fd-3m", "share_of_atoms": 0.5, "formation_energy_eV_per_atom": -0.126, "structure_is_from": "the Materials Project"}, {"formula": "Mg4NiCu", "space_group": "P6_222", "share_of_atoms": 0.5, "formation_energy_eV_per_atom": -0.113, "structure_is_from": "the Materials Project"}], "energy_above_that_mixture_meV_per_atom": 58}, "notes_on_the_results": {"notes": ["The crystal's relaxation began in space group C2/m with 12 atoms in the primitive cell, and ended within 0.03 Å of the higher symmetry of space group Immm.", "No lower state came from starting with parallel or opposed spins."]}, "run_times": {"relaxation_and_ground_state": ["The learned potential PET-OMat, first guess at the structure, which DFT may not use (12 atoms): 19 s on 4 vCPUs (AMD EPYC).", "r²SCAN single point, 5 runs (12 atoms): from 22 s (48 k-points, spin-polarised) to 26 s (240 k-points, light settings) on 4 vCPUs (Intel Xeon), summing to 2.0 min.", "r²SCAN single point, 7 runs (spin-polarised, light settings): from 15 s (12 atoms, 200 k-points) to 57 s (24 atoms, 120 k-points) on 16 vCPUs, summing to 3.5 min.", "r²SCAN relaxation, 2 runs (12 atoms): 32 s (480 k-points, 4 steps) and 33 s (192 k-points, 10 steps) on 16 vCPUs (Intel Xeon).", "r²SCAN single point with band energies (12 atoms, 243 k-points, bands at 338 k-points): 21 s on 16 vCPUs (Intel Xeon).", "Together these used 88 vCPU-minutes."]}}